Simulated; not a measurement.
{"subject": "Diffusion of one Co adatom at a B step (with a triangular microfacet) of Cu(111)", "series": ["Adatoms at a B step (with a triangular microfacet) of Cu(111), in which the adatom changes", "Co adatoms at a B step (with a triangular microfacet) of metals' close-packed faces, in which the substrate's metal changes"], "substrate": "The cell has Cu₉₆ and one adatom, in 10.07 × 11.81 Å at 90°, and is 24.2 Å high. It was cut from the fcc crystal (a = 3.561 Å in r²SCAN+rVV10), with close-packed rows along x, and its lowest 48 atoms are held. The slab is the vicinal (3 3 2) face, whose straight steps have no kinks and lie only five or six rows apart. The clean slab was relaxed in each semilocal method, also from one random shake, which found nothing lower by over 0.02 eV. No other reconstruction was tried, whatever the real face does.", "method": {"r²SCAN+rVV10": "Plane-wave PAW in the DFT code, with a cutoff of 510 eV (the middle of a smooth one), 3 × 3 k-points centred on Γ, Gaussian smearing of 0.15 eV extrapolated to zero, and a dipole correction. Spin is collinear, with a free moment. Each site and saddle is converged to 0.03 eV/Å on DFT's own forces, and each saddle's DFT curvature along its path is negative or nearly zero, unless a doubt says otherwise. Forces had an SCF tolerance of 1e-6 eV an atom, which is looser than the default. Each energy had the default, and the program's search for lower electronic states.", "PBEsol": "Converged in the same way at its own lattice constant (+0.1%), with a cutoff of 420 eV. Its points began at r²SCAN+rVV10's, and it had no search of its own for other sites or paths.", "RPBE": "Converged in the same way at its own lattice constant (+3.2%), with a cutoff of 420 eV. Its points began at r²SCAN+rVV10's, and it had no search of its own for other sites or paths.", "search": "The learned potential PET-OMat-S v1.0.0, corrected to this case's 26 r²SCAN+rVV10 points, proposed the structures. From 17 unlike places it found 6 sites and traced 5 paths between sites, and 3 exchanges with one surface atom, of which DFT followed the lowest if it came within about 0.6 eV of the hops. Every energy here is DFT's, but which sites a saddle joins, and the stability of each point in other directions, rest on that corrected potential.", "left_out": "The energies have no zero-point or thermal part, and no spin–orbit coupling. The cell is neutral, and the surface has no defects but those named."}, "known_errors": ["Against 5 measured barriers along steps, r²SCAN+rVV10's median error is 35% (0.27 eV), and against 10 measured Ehrlich–Schwoebel barriers it is 0.15 eV (120% of their mean size), with 0.68 eV the worst. PBEsol's are 39% and 136%, and RPBE's 30% and 98%. Always guessing the median measured value would err by 18% and 0.05 eV (44%), so both miss our marks. It was noticed afterwards that one measured descent probably counts from a trap at the step's brink. Counted so, r²SCAN+rVV10's median error falls to 0.10 eV (85%), which still misses. Real steps have kinks, at which descent can be easier. On flat faces, mostly of metals, r²SCAN+rVV10's barriers have a median error of 26% against 87 measurements, which misses our mark of 20%.", "Against 26 measured adsorption energies of metal atoms, nearly all on metals, r²SCAN+rVV10's median error is 26% (0.53 eV; always guessing the measured median gives 15%), and it binds too strongly in 21. That misses our mark of 10%.", "A harder search from other starts, begun on another potential, was made for 7 random cases of this sort (1 slower one had not ended, and may do worse). It changed none of 27 barriers by over 0.03 eV, and 1 more had a value in only one of the searches. Rearranged structures are only met by chance, and it met one over 0.1 eV below the usual search's lowest in none of those cases.", "In 4 random cases at steps, one more layer with a finer k-mesh and more vacuum changed barriers by a mean of 0.02 eV (4% of their mean size) and at most 0.05 eV, and adsorption energies by a mean of 0.01 eV (1% or less of their mean size) and at most 0.01 eV. It changed one case's Ehrlich–Schwoebel barriers by more, from +0.09 to -0.06 eV by a hop, and from -0.07 to -0.16 by exchange. Wider terraces weren't tried. "], "meanings": "An adsorption energy is from the clean slab and the free atom, and is negative where the atom binds. The terrace's hop runs along the step, between the first and second rows behind the edge's own. A barrier for descending counts from the lowest site at the brink, or from the terrace's if the brink has none. An Ehrlich–Schwoebel barrier is the descent's saddle less that of the terrace's hop. In an exchange the adatom takes the place of an atom of the edge, and pushes it out to the step's foot. Exchange on the terrace and along the foot isn't covered, though on some (100) faces it is the terrace's easier move.", "energies_eV": {"barrier for hopping on the terrace": {"r²SCAN+rVV10": 0.034, "PBEsol": 0.056, "RPBE": 0.044}, "barrier for hopping along the step's foot": {"r²SCAN+rVV10": 0.351, "PBEsol": 0.353, "RPBE": 0.31}, "barrier for descending by a hop": {"r²SCAN+rVV10": 0.615, "PBEsol": 0.691, "RPBE": 0.506}, "Ehrlich–Schwoebel barrier, by a hop": {"r²SCAN+rVV10": 0.581, "PBEsol": 0.619, "RPBE": 0.438}, "barrier for descending by exchange": {"r²SCAN+rVV10": 0.148, "PBEsol": 0.094, "RPBE": 0.116}, "Ehrlich–Schwoebel barrier, by exchange": {"r²SCAN+rVV10": 0.114, "PBEsol": 0.022, "RPBE": 0.048}, "energy at the step's foot, from the terrace": {"r²SCAN+rVV10": -0.771, "PBEsol": -0.846, "RPBE": -0.632}, "adsorption energy at the step's foot": {"r²SCAN+rVV10": -3.899, "PBEsol": -4.181, "RPBE": -3.022}}, "agreement_between_methods": ["The barrier for hopping along the step's foot spans 0.043 eV among these 3 methods, or 13% of their mean size.", "The adsorption energy at the step's foot spans 1.159 eV among these 3 methods, or 31% of their mean size.", "Of descent by a hop and descent by exchange, descent by exchange is lower in r²SCAN+rVV10, PBEsol and RPBE.", "They agree on the sign of each energy that more than one of them gives."], "rates_per_second": {"about": "At 25, 100, 250 and 400 °C, for crossing one copy of that saddle from the site that its barrier counts from, by transition-state theory with no tunnelling or recrossing. Every method takes r²SCAN+rVV10's prefactors, which treat the adatom alone, on a held slab, as a quantum harmonic oscillator. The prefactors haven't been checked against measurements, and an error of 0.1 eV in a barrier changes a rate 49-fold at 25 °C and 5.6-fold at 400 °C.", "hopping on the terrace": {"prefactor": "2.1e12, 2.1e12, 2.1e12, 2.1e12 (from vibrations of 2.7, 2.9 and 6.0 THz at the site, and 3.7 and 6.0 THz across the saddle)", "note": "The barrier is under 3 kT from 25 °C in r²SCAN+rVV10, PBEsol and RPBE. The motion is then no longer by separate hops, and the rate is only a scale.", "r²SCAN+rVV10": "5.6e11, 7.3e11, 9.8e11, 1.2e12", "PBEsol": "2.4e11, 3.7e11, 6.0e11, 7.9e11", "RPBE": "3.8e11, 5.3e11, 7.9e11, 9.8e11", "fastest_over_slowest": "2.4, 2, 1.6, 1.5"}, "hopping along the step's foot": {"prefactor": "2.5e12, 2.5e12, 2.5e12, 2.5e12 (from vibrations of 2.7, 4.7 and 5.5 THz at the site, and 4.9 and 5.8 THz across the saddle)", "r²SCAN+rVV10": "2.9e6, 4.6e7, 1.0e9, 5.9e9", "PBEsol": "2.7e6, 4.3e7, 1.0e9, 5.7e9", "RPBE": "1.4e7, 1.6e8, 2.6e9, 1.2e10", "fastest_over_slowest": "5.3, 3.8, 2.6, 2.1"}, "descending by a hop": {"prefactor": "2.4e12, 2.4e12, 2.4e12, 2.4e12 (from vibrations of 2.7, 2.9 and 6.0 THz at the site, and 3.5 and 5.6 THz across the saddle)", "r²SCAN+rVV10": "9.7e1, 1.2e4, 2.8e6, 6.0e7", "PBEsol": "5.0e0, 1.1e3, 5.3e5, 1.6e7", "RPBE": "6.7e3, 3.5e5, 3.2e7, 3.9e8", "fastest_over_slowest": "1.3e3, 3.2e2, 61, 24"}, "descending by exchange": {"prefactor": "2.1e12, 2.1e12, 2.1e12, 2.1e12 (assumed to be that for hopping on the terrace, so these rates may be tenfold off or more)", "note": "The barrier is under 3 kT from 100 °C in PBEsol, and from 250 °C in RPBE, and from 400 °C in r²SCAN+rVV10. The motion is then no longer by separate hops, and the rate is only a scale.", "r²SCAN+rVV10": "6.6e9, 2.1e10, 7.8e10, 1.6e11", "PBEsol": "5.4e10, 1.1e11, 2.6e11, 4.1e11", "RPBE": "2.3e10, 5.7e10, 1.6e11, 2.8e11", "fastest_over_slowest": "8.2, 5.4, 3.3, 2.5"}}, "sites_and_saddles_in_r²SCAN+rVV10": {"terrace site": {"nearest_neighbours_A": "2 Cu at 2.36, 1 Cu at 2.37", "distance_beyond_the_edge's_row_A": -2.81, "height_over_the_edge's_row_A": 1.9, "most_displaced_atom_of_the_slab": "Cu, by 0.05 Å", "adatom's_Bader_charge_e": 0.2, "adatom's_Hirshfeld_moment_muB": 2.12, "cell's_moment_muB": 2.1, "change_in_the_work_function_eV": -0.38, "atoms_around_the_adatom_A": "Co 0.00 0.00 0.00; Cu 1.30 1.01 -1.69; Cu -1.30 1.01 -1.69; Cu 0.00 -1.17 -2.06; Cu 0.00 3.07 -1.35; Cu 2.51 -1.14 -2.02; Cu -2.51 -1.14 -2.02; Cu 1.25 -0.06 -3.94; Cu -1.26 -0.06 -3.94; Cu 0.00 2.11 -3.58"}, "saddle on the terrace": {"energy_over_the_terrace_site_eV": 0.034, "nearest_neighbours_A": "2 Cu at 2.32, 1 Cu at 2.68, 1 Cu at 2.76", "distance_beyond_the_edge's_row_A": -3.23, "height_over_the_edge's_row_A": 1.89, "most_displaced_atom_of_the_slab": "Cu, by 0.13 Å", "adatom's_Bader_charge_e": 0.2, "adatom's_Hirshfeld_moment_muB": 2.15, "cell's_moment_muB": 2.14, "change_in_the_work_function_eV": -0.36, "adatom's_rough_share_of_the_motion_along_the_path": 0.98, "atoms_around_the_adatom_A": "Co 0.00 0.00 0.00; Cu -0.73 -0.79 -2.05; Cu 0.63 1.50 -1.65; Cu 1.78 -0.71 -1.87; Cu -1.87 1.35 -1.51; Cu 0.57 -2.87 -2.33; Cu 3.11 1.41 -1.58; Cu -0.67 3.53 -1.28; Cu -3.22 -0.73 -1.96; Cu 0.57 0.36 -3.86"}, "site at the brink": {"energy_over_the_terrace_site_eV": 0.0, "nearest_neighbours_A": "1 Cu at 2.36, 2 Cu at 2.37", "distance_beyond_the_edge's_row_A": -1.33, "height_over_the_edge's_row_A": 1.88, "most_displaced_atom_of_the_slab": "Cu, by 0.06 Å", "adatom's_Bader_charge_e": 0.19, "adatom's_Hirshfeld_moment_muB": 2.12, "cell's_moment_muB": 2.15, "change_in_the_work_function_eV": -0.37, "atoms_around_the_adatom_A": "Co 0.00 0.00 0.00; Cu 0.00 1.70 -1.63; Cu -1.28 -0.49 -1.93; Cu 1.29 -0.49 -1.93; Cu -2.49 1.62 -1.58; Cu 2.50 1.62 -1.58; Cu 0.00 -2.60 -2.27; Cu 0.00 0.66 -3.83"}, "saddle of the descent by a hop": {"energy_over_the_terrace_site_eV": 0.615, "nearest_neighbours_A": "2 Cu at 2.33", "distance_beyond_the_edge's_row_A": 0.98, "height_over_the_edge's_row_A": 1.66, "most_displaced_atom_of_the_slab": "Cu, by 0.04 Å", "adatom's_Bader_charge_e": 0.17, "adatom's_Hirshfeld_moment_muB": 2.21, "cell's_moment_muB": 2.12, "change_in_the_work_function_eV": -0.36, "adatom's_rough_share_of_the_motion_along_the_path": 0.97, "atoms_around_the_adatom_A": "Co 0.00 0.00 0.00; Cu 1.30 -0.68 -1.80; Cu -1.30 -0.68 -1.80; Cu 0.00 -2.78 -2.08; Cu 0.00 0.51 -3.54; Cu 3.78 -0.68 -1.80; Cu -3.78 -0.68 -1.80"}, "saddle of the descent by exchange": {"energy_over_the_terrace_site_eV": 0.148, "nearest_neighbours_A": "1 Cu at 2.30, 1 Cu at 2.37, 1 Cu at 2.38", "distance_beyond_the_edge's_row_A": -0.84, "height_over_the_edge's_row_A": 1.58, "most_displaced_atom_of_the_slab": "Cu, by 0.74 Å", "adatom's_Bader_charge_e": 0.16, "adatom's_Hirshfeld_moment_muB": 2.11, "cell's_moment_muB": 2.14, "change_in_the_work_function_eV": -0.24, "adatom's_rough_share_of_the_motion_along_the_path": 0.28, "atoms_around_the_adatom_A": "Co 0.00 0.00 0.00; Cu -0.03 1.84 -1.37; Cu 1.25 -1.06 -1.71; Cu -1.29 -1.05 -1.70; Cu 2.36 1.09 -1.36; Cu -2.43 1.09 -1.36; Cu -0.03 0.16 -3.53; Cu -0.03 -3.16 -2.07; Cu 1.28 2.31 -3.25"}, "site at the step's foot": {"energy_over_the_terrace_site_eV": -0.771, "nearest_neighbours_A": "1 Cu at 2.37, 2 Cu at 2.46, 2 Cu at 2.48", "distance_beyond_the_edge's_row_A": 2.16, "height_over_the_edge's_row_A": -0.04, "most_displaced_atom_of_the_slab": "Cu, by 0.09 Å", "adatom's_Bader_charge_e": 0.2, "adatom's_Hirshfeld_moment_muB": 2.07, "cell's_moment_muB": 2.14, "change_in_the_work_function_eV": -0.08, "atoms_around_the_adatom_A": "Co 0.00 0.00 0.00; Cu 0.00 -0.98 -2.16; Cu 1.27 1.20 -1.73; Cu -1.27 1.20 -1.73; Cu 1.25 -2.12 -0.30; Cu -1.25 -2.12 -0.30; Cu 2.52 -0.93 -2.07; Cu -2.52 -0.93 -2.07; Cu 0.00 3.31 -1.36"}, "saddle along the step's foot": {"energy_over_the_terrace_site_eV": -0.42, "nearest_neighbours_A": "1 Cu at 2.30, 1 Cu at 2.32, 2 Cu at 2.56", "distance_beyond_the_edge's_row_A": 2.14, "height_over_the_edge's_row_A": -0.03, "most_displaced_atom_of_the_slab": "Cu, by 0.19 Å", "adatom's_Bader_charge_e": 0.23, "adatom's_Hirshfeld_moment_muB": 2.08, "cell's_moment_muB": 2.07, "change_in_the_work_function_eV": -0.09, "adatom's_rough_share_of_the_motion_along_the_path": 0.9, "atoms_around_the_adatom_A": "Co 0.00 0.00 0.00; Cu 0.00 1.31 -1.88; Cu 0.00 -2.30 -0.31; Cu -1.24 -0.91 -2.04; Cu 1.24 -0.91 -2.04; Cu -2.50 1.19 -1.70; Cu 2.50 1.19 -1.70; Cu -2.49 -2.11 -0.30; Cu 2.49 -2.11 -0.30; Cu -1.27 3.34 -1.38; Cu 1.27 3.34 -1.38; Cu 0.00 0.09 -4.03; Cu 0.00 -3.14 -2.55"}}, "clean_surface": {"work_function_eV": {"r²SCAN+rVV10": 4.74, "PBEsol": 4.77, "RPBE": 4.43}}, "free_atom": {"moment_muB": {"r²SCAN+rVV10": 3.0, "PBEsol": 3.0, "RPBE": 3.0}}, "run_times": ["r²SCAN+rVV10 relaxation of a bulk metal in the DFT code (1 atoms): 8 s on 8 vCPUs (AMD EPYC).", "r²SCAN+rVV10 relaxation of a clean slab (96 atoms): 491 s on 16 vCPUs (AMD EPYC).", "search for sites and paths on the learned potential PET-OMat-S v1.0.0 (97 atoms): 262 s on 8 vCPUs (AMD EPYC).", "r²SCAN+rVV10 single points that steer the search in the DFT code, 7 runs (97 atoms): 806 to 2,530 s each on 16 vCPUs (AMD EPYC, Intel Xeon, Intel Xeon Platinum 8375C).", "search for sites and paths on the learned potential PET-OMat-S v1.0.0, corrected to the DFT points so far, 3 runs (97 atoms): 214 to 262 s each on 8 vCPUs (AMD EPYC, Intel Xeon).", "r²SCAN+rVV10 points that settle a minimum, and its search for lower states, in the DFT code, 3 runs (97 atoms): 661 to 6,862 s each on 16 vCPUs (AMD EPYC, Intel Xeon).", "r²SCAN+rVV10 points that settle a saddle, and its search for lower states, in the DFT code, 4 runs (97 atoms): 2,431 to 6,320 s each on 16 vCPUs (AMD EPYC, Intel Xeon).", "r²SCAN+rVV10 single point of a clean slab, with the search for lower states, in the DFT code (96 atoms): 958 s on 16 vCPUs (Intel Xeon).", "r²SCAN+rVV10 states of a free atom in the DFT code (1 atoms): 152 s on 8 vCPUs (AMD EPYC).", "r²SCAN+rVV10 single points for the adatom's vibrations in the DFT code, 6 runs (97 atoms): 3,518 to 5,844 s each on 16 vCPUs (AMD EPYC, Intel Xeon, Intel Xeon 6975P-C, Intel Xeon Platinum 8488C).", "PBEsol relaxation of a bulk metal in the DFT code (1 atoms): 7 s on 8 vCPUs (AMD EPYC).", "PBEsol relaxation of a clean slab, 2 runs (96 atoms): 31 to 380 s each on 16 vCPUs (AMD EPYC).", "PBEsol single point of a clean slab, with the search for lower states, in the DFT code (96 atoms): 314 s on 16 vCPUs (AMD EPYC).", "PBEsol states of a free atom in the DFT code (1 atoms): 26 s on 8 vCPUs (AMD EPYC).", "PBEsol points that settle a minimum, and its search for lower states, in the DFT code, 3 runs (97 atoms): 609 to 725 s each on 16 vCPUs (AMD EPYC, Intel Xeon, Intel Xeon 6975P-C).", "PBEsol points that settle a saddle, and its search for lower states, in the DFT code, 4 runs (97 atoms): 814 to 4,182 s each on 16 vCPUs (AMD EPYC, Intel Xeon).", "RPBE relaxation of a bulk metal in the DFT code (1 atoms): 6 s on 8 vCPUs (AMD EPYC).", "RPBE relaxation of a clean slab, 2 runs (96 atoms): 41 to 372 s each on 16 vCPUs (AMD EPYC).", "RPBE single point of a clean slab, with the search for lower states, in the DFT code (96 atoms): 398 s on 16 vCPUs (AMD EPYC).", "RPBE states of a free atom in the DFT code (1 atoms): 30 s on 8 vCPUs (AMD EPYC).", "RPBE points that settle a minimum, and its search for lower states, in the DFT code, 3 runs (97 atoms): 892 to 1,308 s each on 16 vCPUs (AMD EPYC 9755, Intel Xeon, Intel Xeon 6975P-C).", "RPBE points that settle a saddle, and its search for lower states, in the DFT code, 4 runs (97 atoms): 1,126 to 4,465 s each on 16 vCPUs (AMD EPYC, Intel Xeon, Intel Xeon 6975P-C)."]}